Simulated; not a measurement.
{"step": "CH3CH2I* → CH3CHI* + H*", "covered_by": "Cl*, 8 in the cell, or 7.8 a nm²", "face": "Ir(111)", "about": "Part of a network of reactions for the thermal atomic layer deposition of Ir on itself. The slab was cut from the crystal at rev-vdW-DF2's lattice (a = 3.859 Å), and is 11.1 Å thick, with its lowest 67% of atoms held. In rev-vdW-DF2's tests of this slab with Cl, CO and an adatom, a finer k-mesh than the energies' moved an energy of adsorption by up to 0.02 eV (1.0%), a wider cell (where the site was the same) by 0.05 eV (2.3%), and more held layers by 0.06 eV (2.9%), where the percentages are of those energies' mean size.", "method": "Plane-wave PAW DFT in our DFT code. rev-vdW-DF2 made the structures and vibrations, from starts that learned potentials proposed, and r²SCAN+rVV10, optB88-vdW and RPBE are single points on those structures. optB88-vdW is close kin to rev-vdW-DF2, so their agreement shows little. RPBE has no dispersion, so it binds large fragments too weakly, to the slab and to each other. A star marks what is adsorbed. Energies are electronic, with no zero-point energy unless they say so. PET-MAD ran with D3 dispersion. The slab is Ir96, with its lowest 64 atoms held, in a cell of 1.03 nm² by 30 Å, with a dipole correction. Its k-mesh is 2×2 shifted for structures and 3×3 shifted for energies, which are extrapolated from a Gaussian smearing of 0.2 eV. Each energy had a search for lower electronic states. rev-vdW-DF2's also tested for a magnet, and the other methods have spin only where it found one. In a bond or a structure the slab's atoms are marked (s) and the layer's (l), and z is from the slab's highest atom under the layer alone. Atoms count as bonded within 1.22 times the sum of their covalent radii plus 0.1 Å, and hollows of different stacking aren't told apart. Wavenumbers are with the slab held still, so by the reduced mass the stretch of a bond to one of its atoms is too low, by up to about half where that atom is much the lighter. The layer is held still too, so the stretch of a heavy atom's bond to one of its light atoms can be several times too low. The layer's copies are spectators, and whatever the equation names is added to them. Every structure has that same count, which stay whole on the slab but are arranged anew, and its energy is taken against the layer alone, as its own search arranged it, which needn't be the lowest way. What is added can squeeze the spectators into the rest of a small cell, which can cost more than on a wide face at this coverage. Only a metal atom that is added, bare or in a complex, may bond to spectators, and not if one of its ligands is their like. Any other bond to one counts as another species, and so as another step. Whether such a layer would form, or last at a process's temperature, isn't tested here. Each reactant and product is at its lowest found, in a cell of its own with the whole layer.", "the_layer_alone_in_rev-vdW-DF2": {"copies_by_their_bonds": {"Cl to 1 Ir": 4, "Cl to 3 Ir": 4}}, "search": "The learned potential PET-MAD began 18 scans and 40 guesses with the bonds half made, tried tops in 112 further arrangements of the spectators, and refined the lowest. DFT tried 2 of its lowest paths, and a lower one may exist. Moves between sites, of the spectators too, are taken to be faster than the step.", "known_errors": ["Against 15 barriers of small molecules on Ru, Rh, Ir and NiAl, derived from measurements (three are those of functionals that match molecular beams, one of them RPBE), the mean absolute error was 0.41 eV (46% of the mean size) in rev-vdW-DF2, 0.50 (55%) in r²SCAN+rVV10, 0.35 (39%) in optB88-vdW and 0.16 (18%) in RPBE. On average rev-vdW-DF2 put the 7 from the gas 0.56 eV (77%) too low, the 5 splittings on the surface 0.29 eV (31%) too low and the 3 recombinations 0.28 eV (22%) too high. In rev-vdW-DF2, 29 differences between them of over 0.2 eV (0.87 on average) were 58% off, and 86% had the right sign. So rev-vdW-DF2 missed our pass mark (0.2 eV and 25%, with differences under 50% off and 85% right in sign). RPBE met it. Trends between faces are barely tested. No measured case had a halogen, a precursor or a large ligand, or was on Mo or a silicide.", "That check is of clean faces. Among spectators only two values were checked, water's binding among O on Ru and CO's barrier to burning among O on Rh (with 0.44 of a layer, against the measured 0.5), and the mean absolute error was 0.18 eV (20% of the mean size) in rev-vdW-DF2, 0.33 (37%) in r²SCAN+rVV10, 0.18 (21%) in optB88-vdW and 0.27 (30%) in RPBE. These are too few for a pass.", "A lower arrangement may exist. A fragment that is no step's reactant has seldom had such a start.", "Of 161 random states and tops on covered faces, a search twice as long from another seed found one lower by over 0.1 eV for 29 (18%), by 1.12 eV at most, and only a higher one for 25. It found one for 1 of the 2 that had none.", "In 14 random cases with no spin in the narrower cells, VASP's r²SCAN+rVV10 gave the saddles' heights over their two ends within 0.008 eV of this program's on average (1.0% of their mean size), and 0.04 eV at worst."], "outcome": "The top is a saddle that was converged on DFT's forces, with a negative curvature along its mode. DFT relaxations from its two sides gave the structures before and after it. Those could stop at 0.05 eV/Å, so either may be a shelf and no true minimum.", "top_above_the_reactants_eV": {"covered": {"rev-vdW-DF2": 1.5, "r²SCAN+rVV10": 1.56, "optB88-vdW": 1.65, "RPBE": 2.05, "range": "0.55 eV, 33% of their mean size (0.15 eV without RPBE)"}, "clean": {"rev-vdW-DF2": 0.8, "r²SCAN+rVV10": 0.77, "optB88-vdW": 0.83, "RPBE": 0.98}}, "top_above_the_free_molecule_eV": {"covered": {"rev-vdW-DF2": 1.03, "r²SCAN+rVV10": 0.97, "optB88-vdW": 1.11, "RPBE": 2.91, "range": "1.94 eV, 129% of their mean size (0.14 eV without RPBE)", "signs": "agree"}, "clean": {"rev-vdW-DF2": -0.37, "r²SCAN+rVV10": -0.64, "optB88-vdW": -0.3, "RPBE": 0.83}}, "top_above_the_products_eV": {"covered": {"rev-vdW-DF2": 0.79, "r²SCAN+rVV10": 0.82, "optB88-vdW": 0.88, "RPBE": 0.72, "range": "0.16 eV, 20% of their mean size (0.09 eV without RPBE)"}}, "reaction_energy_eV": {"covered": {"rev-vdW-DF2": 0.71, "r²SCAN+rVV10": 0.75, "optB88-vdW": 0.78, "RPBE": 1.32, "range": "0.61 eV, 69% of their mean size (0.07 eV without RPBE)", "signs": "agree"}}, "rise_of_the_top_from_the_clean_face_eV": {"rev-vdW-DF2": 1.4, "r²SCAN+rVV10": 1.61, "optB88-vdW": 1.42, "RPBE": 2.07, "range": "0.67 eV, 41% of their mean size (0.21 eV without RPBE)", "signs": "agree"}, "rates": {"about": "By transition-state theory, at kT/h over the highest in free energy of the top and the two sides, with no tunnelling, diffusion or count of equivalent paths. Where two fragments meet, a constant is per site, and is to be multiplied by both coverages. The adsorbate's atoms vibrate harmonically on a rigid slab, with imaginary modes and those under 50 cm⁻¹ raised to that, which understates the entropy of what is loosely bound. They leave out the layer's own vibrations and the entropy of its arrangements.", "°C": [200, 300, 400], "forward": {"rev-vdW-DF2_zero_point_change_to_the_top_eV": -0.15, "rev-vdW-DF2_prefactor_over_the_top_at_300_°C_per_s": "8.7e+11", "log10_rate_constant_per_s": {"rev-vdW-DF2": [-2.5, 0.1, 1.9], "r²SCAN+rVV10": [-3.2, -0.5, 1.4], "optB88-vdW": [-4.1, -1.3, 0.7], "RPBE": [-8.3, -4.7, -2.2], "range": [5.8, 4.8, 4.1], "range_without_RPBE": [1.6, 1.4, 1.2]}}, "backward": {"rev-vdW-DF2_zero_point_change_to_the_top_eV": -0.06, "rev-vdW-DF2_prefactor_over_the_top_at_300_°C_per_s": "1.4e+13", "log10_rate_constant_per_s": {"rev-vdW-DF2": [5.3, 6.7, 7.7], "r²SCAN+rVV10": [5.0, 6.5, 7.5], "optB88-vdW": [4.4, 6.0, 7.1], "RPBE": [6.0, 7.3, 8.2], "range": [1.6, 1.3, 1.1], "range_without_RPBE": [0.9, 0.7, 0.6]}}, "from_the_gas": {"about": "Of an ideal gas that is trapped at every collision, and then either leaves or takes this step, on 15 sites a nm². It assumes a free way to where the path begins, which may be a ready hole in the layer, so the real chance may be orders of magnitude lower.", "collisions_per_site_and_s_at_10_Pa": [6500.0, 5900.0, 5400.0], "log10_chance_per_collision_if_the_way_in_is_free": {"rev-vdW-DF2": [-15.1, -13.2, -11.8], "r²SCAN+rVV10": [-14.4, -12.6, -11.3], "optB88-vdW": [-15.9, -13.9, -12.4], "RPBE": [-35.0, -29.6, -25.8], "range": [20.6, 17.0, 14.5], "range_without_RPBE": [1.5, 1.3, 1.1]}}}, "in_rev-vdW-DF2": {"apart": {"CH3CH2I*": "I to 1 Ir", "CH3CHI*": "C to 1 Ir; I to 1 Ir", "H*": "H to 1 Ir"}, "along_the_path": {"before": {"eV_against_the_top_on_the_structures_mesh": -0.65, "parting_C5–H6_Å": 1.1, "bonded": "I to 1 Ir"}, "top": {"eV_against_the_top_on_the_structures_mesh": 0.0, "parting_C5–H6_Å": 1.48, "bonded": "C to 1 Ir; H to 1 Ir; I to 1 Ir"}, "after": {"eV_against_the_top_on_the_structures_mesh": -0.47, "parting_C5–H6_Å": 2.23, "bonded": "C to 1 Ir; H to 2 Ir; I to 1 Ir"}}, "at_the_top": {"bonds_to_the_slab_Å": {"C5–Ir(s)": [2.27], "H6–Ir(s)": [1.63], "I8–Ir(s)": [2.67]}, "own_bonds_Å": {"C1–H2": 1.1, "C1–H3": 1.1, "C1–H4": 1.1, "C1–C5": 1.52, "C5–H7": 1.09, "C5–I8": 2.18}, "bader_charge_e": 0.42, "bader_charges_e": {"C1": 0.02, "H2": 0.04, "H3": 0.02, "H4": 0.04, "C5": -0.28, "H6": 0.08, "H7": 0.09, "I8": 0.4}, "work_function_eV": {"the_layer_alone": 6.01, "with_it": 5.19}, "wavenumbers_cm-1": "734i 71 97 115 139 209 221 334 352 407 494 941 963 994 1033 1222 1348 1413 1434 2022 2937 2995 3017 3042", "to_the_nearest_spectators_Å": ["H4–Cl(l) 2.88", "H7–Cl(l) 2.97", "H4–Cl(l) 3.06"], "structure_Å": "C1 0.00 0.00 3.50; H2 0.23 1.07 3.60; H3 0.25 -0.51 4.44; H4 -1.08 -0.11 3.34; C5 0.75 -0.67 2.35; H6 0.19 0.37 1.46; H7 0.50 -1.74 2.33; I8 2.91 -0.67 2.65; Ir(s) 0.71 -0.38 0.11; Ir(s) 3.44 -0.39 0.05; Cl(l) -3.34 -1.08 1.82; Cl(l) -1.56 -3.85 1.99; Cl(l) -3.07 1.98 2.31"}}, "notes": ["In RPBE the reactant lies above the free molecule at this structure, so barriers and rates from that state mean little there."], "run_times": ["a search for a fragment's layers with the learned potential PET-MAD (112 atoms): 2,053 s on 16 vCPUs (AMD EPYC).", "anneals by molecular dynamics, and relaxations with a learned potential, and not DFT (104 atoms): 101 s on one shared H100.", "relaxations with a learned potential, and not DFT (104 atoms): 1 s on one shared H100.", "rev-vdW-DF2 relaxation of a slab in our DFT code, 5 runs (104 atoms): 65 to 186 s each on 16 vCPUs (AMD EPYC).", "rev-vdW-DF2 single point on a slab in our DFT code, with a search for lower electronic states, 4 runs (104 to 112 atoms): 75 to 780 s each on 16 vCPUs (AMD EPYC).", "a search for a fragment's poses with the learned potential PET-MAD (104 atoms): 431 s on 16 vCPUs (AMD EPYC).", "a search for a step's saddles with the learned potential PET-MAD, 2 runs (104 to 112 atoms): 1,890 to 2,340 s each on 16 vCPUs (AMD EPYC).", "a search for a fragment's poses among spectators with the learned potential PET-MAD (112 atoms): 479 s on 16 vCPUs (Intel Xeon).", "rev-vdW-DF2 search for a saddle and its ends in our DFT code, with the learned potential PET-MAD choosing the steps (112 atoms): 822 s on 16 vCPUs (AMD EPYC).", "r²SCAN+rVV10 single point on a slab in our DFT code, with a search for lower electronic states, 2 runs (104 to 112 atoms): 359 to 404 s each on 16 vCPUs (AMD EPYC, Intel Xeon).", "optB88-vdW single point on a slab in our DFT code, with a search for lower electronic states, 2 runs (104 to 112 atoms): 101 to 206 s each on 16 vCPUs (AMD EPYC, Intel Xeon).", "RPBE single point on a slab in our DFT code, with a search for lower electronic states, 2 runs (104 to 112 atoms): 64 to 229 s each on 16 vCPUs (AMD EPYC, Intel Xeon).", "rev-vdW-DF2 force constants of an adsorbate by finite differences in our DFT code, 2 runs (112 atoms): 1,317 to 2,241 s each on 16 vCPUs (Intel Xeon)."]}